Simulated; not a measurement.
{"formula": "CoPd6Ag", "space_group": "P4/mmm", "property": "relaxed structure and formation energy", "method": {"name": "r²SCAN", "program": "dft", "known_error": "On magnetic metals in our tests, it missed measured formation enthalpies by 0.08 eV per atom and volumes by 2% on average. Its competing phases and elements may have used any of our builds. Put on one zero, their energies agreed within 0.13 meV per atom in nine of ten, but about one magnetic run in fifty ended in another state."}, "notes": ["A learned potential took the relaxation's first steps, and DFT finished it. No distortion of lower symmetry was looked for, except any that an order of spins or orbitals brings, so the crystal may be unstable against one.", "The hull is built from a list of measured and predicted phases of these elements, in the same method. Most of those were relaxed by a learned potential and then loosely by DFT, which in a few left the potential's cell as it was.", "In our tests the cohesive energies of 22 transition metals missed by 0.4 eV per atom on average, and a compound carries its elements' errors in proportion.", "The states at the Fermi level are averaged over about 0.1 eV.", "A label such as Pd1 counts that element's sites, in the structure's order.", "The formation energy is relative to ferromagnetic fcc Co (lower in r²SCAN than its usual form), fcc Pd (ferromagnetic in r²SCAN, unlike the real metal; the moments lower that metal by about 10 meV per Pd atom) and fcc Ag.", "Our list of phases has no other structure of this formula, so none was compared.", "r²SCAN puts the magnetic metals Cr, Fe and Co too low in energy beside many of their compounds, so one that has been made can seem unstable, most of all where that element is among its competing phases. In our tests, the formation energies of CoSb, Co₂P, Zr₂Co, HfCo₂, FeGe, FeSi and Cr₃Si lay about 0.1 to 0.2 eV per atom above measured ones, but those of Pt's alloys with Cr or Fe (CrPt₃, FePt, FePt₃ and Fe₃Pt) lay about as far below.", "r²SCAN can give a metal moments that are too large, or that the real one lacks, and can choose the wrong order."], "caution": "Some of these results are doubtful; see the notes after them.", "values": {"formation_energy_eV_per_atom": -0.01, "energy_above_hull_meV_per_atom": 25, "cohesive_energy_eV_per_atom": 4.03, "band_gap_eV": 0.0, "states_at_fermi_level_per_eV_per_atom": 1.03, "unenhanced_sommerfeld_coefficient_mJ_per_K2_per_mol_of_atoms": 2.42, "density_g_per_cm3": 11.23, "volume_Å3_per_atom": 14.88, "magnetic_order": "antiferromagnetic", "kind_of_order_is_decided_in_this_method": false, "net_moment_μB_per_formula_unit": 0.0, "dimensions_of_bonding": 3, "is_polar": false, "nearest_neighbours_Å": {"Co–Pd": 2.7, "Pd–Pd": 2.7, "Pd–Ag": 2.76}, "neighbours": {"Co": "12 Pd (8 at 2.70 and 4 at 2.76 Å) [cuboctahedron]", "Pd1": "8 Pd at 2.70 Å and 4 Co at 2.76 Å [cuboctahedron]", "Pd2": "4 Ag at 2.76 Å and 8 Pd at 2.82 Å [cuboctahedron]", "Pd3": "2 Co at 2.70 Å, 8 Pd (2 at 2.70, 4 at 2.76 and 2 at 2.82 Å) and 2 Ag at 2.82 Å [cuboctahedron]", "Ag": "12 Pd (4 at 2.76 and 8 at 2.82 Å) [cuboctahedron]"}, "shortest_distances_of_other_pairs_Å": {"Co–Co": 3.9, "Ag–Ag": 3.9, "Co–Ag": 3.91}, "lowest_mixture_of_other_formulas": [{"formula": "CoPd8", "space_group": "I4/mmm", "share_of_atoms": 0.562, "formation_energy_eV_per_atom": -0.021, "structure_is_from": "OQMD"}, {"formula": "PdAg", "space_group": "R-3m", "share_of_atoms": 0.25, "formation_energy_eV_per_atom": -0.076, "structure_is_from": "the Materials Project"}, {"formula": "CoPd2", "space_group": "I4/mmm", "share_of_atoms": 0.188, "formation_energy_eV_per_atom": -0.025, "structure_is_from": "Alexandria"}], "energy_above_that_mixture_meV_per_atom": 25}, "structure": {"cell": {"a": 3.903, "c": 7.815}, "sites": [["Co", "1a", 0, 0, 0], ["Pd", "1c", 0.5, 0.5, 0], ["Pd", "1d", 0.5, 0.5, 0.5], ["Pd", "4i", 0, 0.5, 0.2395], ["Ag", "1b", 0, 0, 0.5]], "relaxed_in": "r²SCAN", "before_relaxation": {"source": "a calculated one from the Alexandria database", "space_group": "P4/mmm", "cell": {"a": 3.938, "c": 7.833}, "sites": [["Co", "1a", 0, 0, 0], ["Pd", "1c", 0.5, 0.5, 0], ["Pd", "1d", 0.5, 0.5, 0.5], ["Pd", "4i", 0, 0.5, 0.2382], ["Ag", "1b", 0, 0, 0.5]]}}, "notes_on_the_results": {"notes": ["The magnetic order is undecided, since the lowest states are too close to rank with confidence."]}, "run_times": {"relaxation_and_ground_state": ["The learned potential PET-OMat, first guess at the structure, which DFT may not use (8 atoms): 7 s on 4 vCPUs (AMD EPYC).", "r²SCAN single point, 2 runs (spin-polarised): 47 s (16 atoms, 192 k-points, light settings) and 2.4 min (8 atoms, 64 k-points) on 4 vCPUs (AMD EPYC).", "r²SCAN relaxation (8 atoms, 300 k-points, spin-polarised, 4 steps): 13 s on 16 vCPUs (AMD EPYC).", "r²SCAN single point, 10 runs: from 13 s (8 atoms, 384 k-points, light settings) to 56 s (16 atoms, 196 k-points, spin-polarised, light settings) on 4 vCPUs (AMD EPYC), summing to 5.2 min.", "r²SCAN single point, 3 runs (16 atoms, spin-polarised): from 20 s (192 k-points, light settings) to 32 s (392 k-points) on 16 vCPUs (AMD EPYC), summing to 74 s.", "r²SCAN single point with band energies (16 atoms, 392 k-points, bands at 111 k-points, spin-polarised): 50 s on 16 vCPUs (AMD EPYC).", "Together these used 71 vCPU-minutes."]}}